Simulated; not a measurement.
{"formula": "YWN3", "space_group": "Pmc2_1", "property": "relaxed structure and formation energy", "method": {"name": "r²SCAN", "program": "our DFT code", "known_error": "On compounds other than oxides and halides in our tests, it missed measured formation enthalpies by 0.06 eV per atom and volumes by 1.6% on average. Its competing phases and elements may have used any of our builds. Put on one zero, their energies agreed within 0.13 meV per atom in nine of ten, but about one magnetic run in fifty ended in another state."}, "notes": ["A learned potential took the relaxation's first steps, and DFT finished it. No distortion of lower symmetry was looked for, except any that an order of spins or orbitals brings, so the crystal may be unstable against one.", "The values with spin–orbit coupling rest on a further run, with no atom moved. All the others leave it out. In our tests on six compounds, our DFT code and VASP differed by 0.01 eV per atom on average in the coupling's effect on the formation energy.", "The hull is built from a list of measured and predicted phases of these elements, in the same method. Most of those were relaxed by a learned potential and then loosely by DFT, which in a few left the potential's cell as it was.", "In our tests the cohesive energies of 22 transition metals missed by 0.4 eV per atom on average, and a compound carries its elements' errors in proportion.", "A label such as N1 counts that element's sites, in the structure's order.", "The formation energy is relative to hcp Y (ferromagnetic in r²SCAN, unlike the real metal; the moments lower that metal by about 40 meV per Y atom), bcc W and N₂ molecules.", "The gap in r²SCAN is typically 20 to 30% too narrow, by our tests.", "With spin–orbit coupling a gap in r²SCAN is usually too narrow, so it needn't be nearer the real one than the gap without."], "structure": {"cell": {"a": 3.576, "b": 5.96, "c": 6.075}, "sites": [["Y", "2a", 0, 0.1538, 0], ["W", "2b", 0.5, 0.3088, 0.4706], ["N", "2a", 0, 0.2293, 0.373], ["N", "2b", 0.5, 0.1043, 0.7016], ["N", "2b", 0.5, 0.4162, 0.0949]], "relaxed_in": "r²SCAN", "before_relaxation": {"source": "a calculated one from the Materials Project", "space_group": "Pmc2_1", "cell": {"a": 3.595, "b": 6.015, "c": 6.136}, "sites": [["Y", "2a", 0, 0.1528, 0], ["W", "2b", 0.5, 0.3092, 0.47], ["N", "2a", 0, 0.2279, 0.3717], ["N", "2b", 0.5, 0.1067, 0.7029], ["N", "2b", 0.5, 0.4148, 0.0935]]}}, "values": {"formation_energy_eV_per_atom": -1.186, "energy_above_hull_meV_per_atom": 37, "cohesive_energy_eV_per_atom": 6.48, "band_gap_eV": 1.92, "gap_is_direct": false, "least_direct_gap_eV": 2.29, "density_g_per_cm3": 8.07, "volume_Å3_per_atom": 12.95, "magnetic_order": "none", "formation_energy_with_spin_orbit_eV_per_atom": -1.174, "band_gap_with_spin_orbit_eV": 1.7, "least_direct_gap_with_spin_orbit_eV": 2.24, "dimensions_of_bonding": 3, "is_polar": true, "nearest_neighbours_Å": {"W–N": 1.8, "Y–N": 2.31}, "neighbours": {"Y": "8 N at 2.31 to 2.66 Å, 4 W (2 at 3.29 and 2 at 3.50 Å) and 4 Y (2 at 3.55 and 2 at 3.58 Å)", "W": "5 N (4 at 1.80 to 1.94 and 1 at 2.37 Å) and 4 Y (2 at 3.29 and 2 at 3.50 Å) [distorted WN₅ square pyramid; 1 more N at 2.95 Å]", "N1": "2 W at 1.94 Å (134° apart) and 2 Y at 2.31 and 2.41 Å", "N2": "1 W at 1.86 Å and 4 Y (2 at 2.56 and 2 at 2.66 Å)", "N3": "2 W at 1.80 and 2.37 Å and 2 Y at 2.44 Å"}, "shortest_distances_of_other_pairs_Å": {"W–W": 3.58}, "lowest_mixture_of_other_formulas": [{"formula": "W2N3", "space_group": "Cm", "share_of_atoms": 0.5, "formation_energy_eV_per_atom": -0.562, "structure_is_from": "the Materials Project"}, {"formula": "YN", "space_group": "Fm-3m", "share_of_atoms": 0.4, "formation_energy_eV_per_atom": -1.959, "structure_is_from": "the Materials Project"}, {"formula": "N2", "space_group": "Pa-3", "share_of_atoms": 0.1, "formation_energy_eV_per_atom": -0.016, "structure_is_from": "the Materials Project"}], "energy_above_that_mixture_meV_per_atom": -120}, "notes_on_the_results": {"notes": ["Through its 8 N, Y shares faces with 4 Y, edges with 4 W, and corners with 4 Y and 4 W. Through its 5 N, W shares edges with 4 Y, and corners with 4 Y and 4 W (W–N–W 130 to 134°).", "The crystal lies 37 meV per atom above another structure of this formula, one from our own calculations in space group Pnma. That structure has a formation energy of −1.223 eV per atom and 14.8 Å³ per atom, and is listed with 20 atoms in its primitive cell. On its own mesh of k-points, that structure's gap is 2.4 eV in r²SCAN.", "No moments survive from a start with parallel spins.", "The band gap is indirect, from the zone-boundary point k = (0, 0.5, 0) to a point near k = (0.5, 0.33, 0). The least direct gap lies at a point near k = (0.07, 0.36, 0). Here k is in the reciprocal axes of the conventional cell."]}, "run_times": {"relaxation_and_ground_state": ["The learned potential PET-MAD, first guess at the structure, which DFT may not use (10 atoms): 14 s on 4 vCPUs (AMD EPYC).", "Our DFT code, r²SCAN single point, 3 runs (10 atoms): from 4 s (54 k-points) to 13 s (300 k-points) on 4 vCPUs, summing to 26 s.", "Our DFT code, r²SCAN relaxation (10 atoms, 72 k-points, 7 steps): 20 s on 4 vCPUs (AMD EPYC).", "Our DFT code, r²SCAN single point with band energies, 4 runs (10 atoms, 72 k-points): from 7 s (bands at 10 k-points) to 14 s (bands at 111 k-points) on 4 vCPUs, summing to 37 s.", "Our DFT code, r²SCAN+SOC single point with band energies (10 atoms, 54 k-points, bands at 15 k-points): 12 s on 4 vCPUs (AMD EPYC).", "Our DFT code, r²SCAN+SOC single point with band energies (10 atoms, 54 k-points, with a search for the band edges over many further k-points): 9 s on 16 vCPUs (AMD EPYC).", "Together these used 9.7 vCPU-minutes."]}}